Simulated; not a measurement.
{"formula": "Y2RhSn", "space_group": "P2_1/m", "property": "electric field gradients and quadrupole couplings", "method": {"name": "r²SCAN", "program": "dft", "known_error": "In our tests on 74 crystals, 83 quadrupole couplings of various elements lay typically 10% from the measured ones, and within 25% four times in five, though small ones can be far off."}, "notes": ["The gradients are for atoms at rest. Vzz is the tensor's principal value of largest size. A site's number counts its element's sites in the structure's order.", "Spin–orbit coupling is left out, which can move the gradients at and beside Sn. In our tests it moved some heavy elements' by next to nothing, and Bi's in Bi₂Se₃ by over half."], "caution": "Some of these results are doubtful; see the notes after them.", "structure": {"cell": {"a": 6.247, "b": 3.902, "c": 8.704, "beta": 110.13}, "sites": [["Y", "2e", 0.1747, 0.25, 0.3923], ["Y", "2e", 0.7456, 0.25, 0.9555], ["Rh", "2e", 0.1175, 0.25, 0.7959], ["Sn", "2e", 0.6278, 0.25, 0.2952]], "relaxed_in": "r²SCAN", "starting_structure": "a calculated one from the Alexandria database"}, "values": {"sites": {"Y1": {"Vzz_1e21_V_per_m2": -2.41, "asymmetry": 0.49}, "Y2": {"Vzz_1e21_V_per_m2": -2.07, "asymmetry": 0.69}, "Rh": {"Vzz_1e21_V_per_m2": -15.5, "asymmetry": 0.54, "Vzz_axis": "towards a neighbouring Y"}, "Sn": {"Vzz_1e21_V_per_m2": 15.2, "asymmetry": 0.16}}}, "ground_state": {"method": "r²SCAN", "program": "dft", "energy_above_hull_meV_per_atom": 40, "magnetic_order": "none"}, "notes_on_the_results": {"notes": ["By Löwdin's projections, Rh's d orbitals hold 8.47 electrons, and dxy + dx²−y² − (dxz + dyz)/2 − dz² is +0.05, with z along the axis of Vzz. These counts move charge from anions to cations, so they compare only between sites with like neighbours, and to about 0.03 electron. A positive imbalance makes Vzz more positive, but uneven p orbitals, which aren't counted, often outweigh it.", "At Y1, Y2 and Sn, a coarser mesh of k-points may change the gradient by up to a quarter, or by 0.04 × 10²¹ V/m² where it is small."]}, "run_times": {"this_property": ["r²SCAN single point with electric field gradients, 2 runs (8 atoms): 17 s (968 k-points) and 35 s (1,960 k-points) on 16 vCPUs.", "r²SCAN single point (8 atoms, 432 k-points): 11 s on 16 vCPUs (AMD EPYC).", "Together these used 17 vCPU-minutes."]}}